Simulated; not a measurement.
{"step": "HMe-amd* → Me-amd* + H*", "abbreviations": {"HMe-amd": "N,N'-dimethylacetamidine, C4H10N2", "Me-amd": "N,N'-dimethylacetamidinate, C4H9N2"}, "face": "CoAl(110)", "about": "Part of a network of reactions for the thermal atomic layer deposition of CoAl on itself. The slab was cut from the crystal at rev-vdW-DF2's lattice (a = 2.839 Å), and is 6.2 Å thick, with its lowest 50% of atoms held and Al and Co outermost. It's the face that NiAl and RhAl have lowest in rev-vdW-DF2, and its surface energy is 5% above that of CoAl's own lowest, (210), at the middle of the film's range of chemical potentials. In rev-vdW-DF2's tests of this slab with Cl, CO and an adatom, a finer k-mesh than the energies' moved an energy of adsorption by up to 0.02 eV (0.8%), a wider cell (where the site was the same) by 0.006 eV (0.3%), and more held layers by 0.04 eV (1.9%), where the percentages are of those energies' mean size. The clean slab has no moment in rev-vdW-DF2, but r²SCAN+rVV10 has a magnetic state that is 41 meV an atom lower, which isn't used.", "method": "Plane-wave PAW DFT in our DFT code. rev-vdW-DF2 made the structures and vibrations, from starts that learned potentials proposed, and r²SCAN+rVV10, optB88-vdW and RPBE are single points on those structures. optB88-vdW is close kin to rev-vdW-DF2, so their agreement shows little, and RPBE has no dispersion, so it binds large fragments too weakly. A star marks what is adsorbed. Each fragment is alone in its cell on a clean face, where a film that grows is crowded and rough. Energies are electronic, with no zero-point energy unless they say so. The slab is Al32Co32, with its lowest 32 atoms held, in a cell of 0.91 nm² by 25 Å, with a dipole correction. Its k-mesh is 2×2 shifted for structures and 3×3 shifted for energies, which are extrapolated from a Gaussian smearing of 0.2 eV. Each energy had a search for lower electronic states. rev-vdW-DF2's also tested for a magnet, and the other methods have spin only where it found one. Wavenumbers are with the slab held still, so by the reduced mass the stretch of a bond to one of its atoms is too low, by up to about half where that atom is much the lighter. Reactants and products are each at their lowest found, and apart, from runs that aren't among those timed here. Free molecules and solids were relaxed in rev-vdW-DF2 too, in cells and meshes of their own, and each method has one cutoff for them and the slab. Atoms count as bonded within 1.22 times the sum of their covalent radii plus 0.1 Å, and hollows of different stacking aren't told apart.", "search": "The learned potential PET-MAD began 18 scans and 40 guesses with the bonds half made, and refined the lowest, which it also tried at 24 other places. Another learned potential climbed from 32 copies of the lowest tops. DFT tried 4 of the lowest paths, and a lower one may exist. Moves between sites and conformers are taken to be faster than the step. One calculator jumped between all these structures, which is the likely cause of any warning on its trajectory's energy.", "known_errors": ["Against 15 barriers of small molecules on Ru, Rh, Ir and NiAl, derived from measurements (three are those of functionals that match molecular beams, one of them RPBE), the mean absolute error was 0.41 eV (46% of the mean size) in rev-vdW-DF2, 0.50 (55%) in r²SCAN+rVV10, 0.35 (39%) in optB88-vdW and 0.16 (18%) in RPBE. On average rev-vdW-DF2 put the 7 from the gas 0.56 eV (77%) too low, the 5 splittings on the surface 0.29 eV (31%) too low and the 3 recombinations 0.28 eV (22%) too high. In rev-vdW-DF2, 29 differences between them of over 0.2 eV (0.87 on average) were 58% off, and 86% had the right sign. So rev-vdW-DF2 missed our pass mark (0.2 eV and 25%, with differences under 50% off and 85% right in sign). RPBE met it. Trends between faces are barely tested. No measured case had a halogen, a precursor or a large ligand, or was on Mo or a silicide.", "A random 162 steps were searched again on PET-MAD alone, about three times as hard and from another seed. In rev-vdW-DF2 its top was over 0.1 eV lower (about 14% of a typical barrier) in 24, and that much higher in 11. Only 10 of the lower ones were converged saddles that lead to the products, and those were at most 0.5 eV lower.", "As a test of the program alone, VASP made r²SCAN+rVV10 single points on the same structures for 1099 steps of smaller fragments without spin. Its barriers differed from our DFT code's by a mean 0.004 eV (0.6% of their mean size), and by at most 0.03."], "outcome": "The top is a saddle that was converged on DFT's forces, with a negative curvature along its mode. DFT relaxations from its two sides gave the structures before and after it. Those could stop at 0.05 eV/Å, so either may be a shelf and no true minimum.", "top_above_the_reactants_eV": {"rev-vdW-DF2": 0.72, "r²SCAN+rVV10": 0.74, "optB88-vdW": 0.72, "RPBE": 0.51, "range": "0.23 eV, 34% of their mean size (0.02 eV without RPBE)"}, "top_above_the_free_molecule_eV": {"rev-vdW-DF2": -1.14, "r²SCAN+rVV10": -1.44, "optB88-vdW": -1.08, "RPBE": 0.29, "range": "1.73 eV, 175% of their mean size (0.36 eV without RPBE)", "signs": "differ, but only by RPBE's"}, "reaction_energy_eV": {"rev-vdW-DF2": -0.61, "r²SCAN+rVV10": -0.63, "optB88-vdW": -0.62, "RPBE": -0.8, "range": "0.19 eV, 29% of their mean size (0.02 eV without RPBE)", "signs": "agree"}, "rates": {"about": "By transition-state theory, at kT/h over the highest in free energy of the top and the two sides, with no tunnelling, diffusion or count of equivalent paths. Where two fragments meet, a constant is per site, and is to be multiplied by both coverages. The adsorbate's atoms vibrate harmonically on a rigid slab, with imaginary modes and those under 50 cm⁻¹ raised to that, which understates the entropy of what is loosely bound.", "°C": [200, 300, 400], "forward": {"rev-vdW-DF2_zero_point_change_to_the_top_eV": -0.18, "rev-vdW-DF2_prefactor_over_the_top_at_300_°C_per_s": "7.1e+13", "log10_rate_constant_per_s": {"rev-vdW-DF2": [8.0, 9.1, 9.9], "r²SCAN+rVV10": [7.8, 8.9, 9.7], "optB88-vdW": [7.9, 9.0, 9.8], "RPBE": [10.2, 10.9, 11.4], "range": [2.4, 2.0, 1.7], "range_without_RPBE": [0.2, 0.2, 0.2]}}, "backward": {"rev-vdW-DF2_zero_point_change_to_the_top_eV": 0.0, "rev-vdW-DF2_prefactor_over_the_top_at_300_°C_per_s": "4.8e+12", "log10_rate_constant_per_s": {"rev-vdW-DF2": [-1.5, 1.0, 2.8], "r²SCAN+rVV10": [-1.9, 0.7, 2.5], "optB88-vdW": [-1.7, 0.9, 2.7], "RPBE": [-1.3, 1.2, 2.9], "range": [0.6, 0.5, 0.4], "range_without_RPBE": [0.4, 0.3, 0.3]}}, "from_the_gas": {"about": "Of an ideal gas that is trapped at every collision, and then either leaves or takes this step, on 15 sites a nm².", "collisions_per_site_and_s_at_10_Pa": [8700.0, 7900.0, 7300.0], "log10_chance_per_collision": {"rev-vdW-DF2": [0.0, 0.0, 0.0], "r²SCAN+rVV10": [0.0, 0.0, 0.0], "optB88-vdW": [0.0, 0.0, 0.0], "RPBE": [-8.4, -7.9, -7.5], "range": [8.4, 7.9, 7.5], "range_without_RPBE": [0.0, 0.0, 0.0]}}}, "in_rev-vdW-DF2": {"apart": {"HMe-amd*": "N to 1 Al and 1 Co; C to 1 Co; N to 1 Co", "Me-amd*": "N to 1 Co (×2)", "H*": "H to 2 Co"}, "along_the_path": {"before": {"eV_against_the_top_on_the_structures_mesh": -0.23, "parting_N11–H12_Å": 1.05, "bonded": "N to 1 Co (×2)"}, "top": {"eV_against_the_top_on_the_structures_mesh": 0.0, "parting_N11–H12_Å": 1.4, "bonded": "N to 1 Co (×2); H to 1 Co"}, "after": {"eV_against_the_top_on_the_structures_mesh": -1.18, "parting_N11–H12_Å": 2.72, "bonded": "N to 1 Co; N to 1 Al and 1 Co; H to 1 Al and 2 Co"}}, "at_the_top": {"bonds_to_the_slab_Å": {"N5–Co(s)": [1.96], "N11–Co(s)": [2.04], "H12–Co(s)": [1.57]}, "own_bonds_Å": {"C1–N5": 1.47, "N5–C6": 1.33, "C6–C7": 1.51, "C6–N11": 1.36, "N11–C13": 1.47}, "bader_charge_e": -0.42, "bader_charges_e": {"C1": 0.3, "N5": -1.1, "C6": 0.97, "C7": 0.02, "N11": -1.06, "C13": 0.31}, "work_function_eV": {"clean": 5.0, "with_it": 3.53}, "d_band_centre_of_the_bonded_atoms_when_clean_eV": -0.72, "largest_move_of_a_slab_atom_Å": 0.19, "wavenumbers_cm-1": "988i 51 79 105 119 136 202 222 245 250 262 338 377 457 513 561 606 672 801 959 1000 1016 1073 1090 1100 1123 1129 1333 1355 1372 1401 1409 1421 1428 1439 1443 1463 1494 1644 2890 2901 2944 2957 2964 2984 2988 3033 3065", "structure_Å": "C1 0.00 0.00 2.74; H2 -0.84 -0.39 2.16; H3 -0.39 0.43 3.67; H4 0.65 -0.86 2.99; N5 0.72 1.00 1.93; C6 1.56 1.78 2.60; C7 1.87 1.53 4.06; H8 1.19 2.09 4.72; H9 2.90 1.83 4.29; H10 1.77 0.47 4.29; N11 2.18 2.83 1.98; H12 1.27 3.61 1.27; C13 3.00 3.73 2.79; H14 2.54 3.96 3.76; H15 4.01 3.31 2.95; H16 3.13 4.67 2.23; Co(s) 0.48 0.93 -0.01; Co(s) 2.05 3.18 -0.02"}}, "notes": ["No barrier was sought between the gas and its adsorbed state."], "run_times": ["a search for a fragment's poses with the learned potential PET-MAD (80 atoms): 533 s on 16 vCPUs (AMD EPYC).", "a search for a step's saddles with the learned potential PET-MAD (80 atoms): 731 s on 16 vCPUs (AMD EPYC).", "rev-vdW-DF2 search for a saddle and its ends in our DFT code, with the learned potential PET-MAD choosing the steps, 2 runs (80 atoms): 452 to 461 s each on 16 vCPUs (AMD EPYC).", "rev-vdW-DF2 relaxation of a slab in our DFT code (64 atoms): 17 s on 16 vCPUs (AMD EPYC).", "rev-vdW-DF2 single point on a slab in our DFT code, with a search for lower electronic states, 3 runs (64 to 80 atoms): 11 to 287 s each on 16 vCPUs (AMD EPYC).", "r²SCAN+rVV10 single point on a slab in our DFT code, with a search for lower electronic states, 2 runs (64 to 80 atoms): 66 to 260 s each on 16 vCPUs (AMD EPYC, Intel Xeon).", "optB88-vdW single point on a slab in our DFT code, with a search for lower electronic states, 2 runs (64 to 80 atoms): 23 to 95 s each on 16 vCPUs (AMD EPYC, Intel Xeon).", "RPBE single point on a slab in our DFT code, with a search for lower electronic states, 2 runs (64 to 80 atoms): 18 to 57 s each on 16 vCPUs (AMD EPYC, Intel Xeon).", "searches for saddles and their ends with a learned potential, and not DFT (80 atoms): 16 s on one shared H100.", "rev-vdW-DF2 force constants of an adsorbate by finite differences in our DFT code, 3 runs (80 atoms): 336 to 425 s each on 16 vCPUs (AMD EPYC)."]}